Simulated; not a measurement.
{"property": "migration barrier of a dopant or an impurity", "host": "GeO2", "host_structure": "α-quartz", "guest": "Au", "defect": "interstitial Au", "charge": 1, "unpaired_electrons": 0, "choice_of_charge": "A rough first look in r²SCAN tried the charges +3, +1 and −1. This one was taken as the lowest of those over part of the gap. It needn't be the stable one at a given Fermi level.", "definition": "The highest point of the lowest path that was found on which the guest can travel without end in at least one direction, counted from the defect's lowest form (a form is a relaxed local minimum), at a fixed charge and spin. As for diffusion in equilibrium, the path needn't pass through that form, though a guest that starts there has to get out of it first. The guest may take a host atom's site while that atom stays beside it (within 3.3 Å for the lowest form, unless the path has a lower one, and about 4.7 Å on the way, or 0.3 Å more in the larger cell). It leaves out the energy to form the defect, and any trapping at others.", "method": "Plane-wave PAW DFT in our DFT code, on the host's r²SCAN lattice, with the supercell fixed and all atoms free. Forms were relaxed from many starts and joined by climbing-image elastic bands, in r²SCAN at 420 eV, in 72 sites with one mean-value k-point. The search then went on from its low forms and hops in 243 sites with the Γ point. In all it took 110 relaxations and 51 bands in r²SCAN. r²SCAN's barrier is from single points on the deciding structures, at 520 eV with one mean-value k-point. HSE06's adds to each of those the change from r²SCAN to HSE06 in the 72-site cell, where both relaxed the forms and the bands. HSE06 had no search of its own. The barrier has no spin polarisation. Single points at 420 eV, with the searches' k-points, then tested the lowest form and the highest saddle against r²SCAN's triplet and, if that lay under 2.5 eV above, against a start with opposite spins. Warnings about magnetism can come from those. A charged cell has a uniform background, and no correction, which would nearly cancel in a barrier. There is no zero-point, thermal, spin–orbit or added dispersion term.", "known_errors": "Against measured barriers of interstitials, r²SCAN missed 13 in covalent semiconductors, mostly silicon, by 0.11 eV on average (at worst 0.75 too low); 5 of H, Li and He in TiO₂, SnO₂ and In₂O₃ by 0.42 eV on average (at worst 1.15 too low); and 10 loosely measured ones, most in nitrides, by 0.43 eV on average (at worst 1.15 too low). HSE06 did about as well. None was of a halogen or in HfO₂, ZrO₂ or Al₂O₃, and a measured barrier can include trapping or be along a harder direction. The search can miss a lower form or path. A second one, with other random starts and twice the effort, moved 3 of 97 barriers by over 0.1 eV. VASP, on the same structures, came within 0.02 eV of 18 r²SCAN barriers of closed-shell defects in hosts with a gap, on average, and 0.11 at worst.", "migration_barrier_eV": {"r2SCAN": 0.65, "HSE06": null}, "r2SCAN_barrier_is_for_travel": "along [0 0 1]", "why_null": {"HSE06": "In the smaller cell the highest point of its hop was an end that had to be held in place, so HSE06's change wasn't taken at a saddle."}, "directions": {"about": "These are r²SCAN's as relaxed, and those by extent count from form A. Directions and planes are in the conventional cell, and stand for their equivalents, which together may span more dimensions than one path does. All but the lowest had a lighter search, and so are upper bounds.", "r2SCAN_barriers_by_extent_of_travel_eV": {"along [0 0 1]": 0.65, "in all three dimensions": 1.18}}, "path": {"about": "Structures and energies here are r²SCAN's as relaxed, before the final single points, and energies count from form A. A letter stands for all of a form's copies by symmetry, and a hop may be taken either way. Up to five of the lowest forms are listed, with those on the path. Other atoms than those named may lie well off their sites.", "forms": {"A": {"r2SCAN_energy_eV": 0.0, "is": "Au between the sites. Nearest to the guest are 2 O at 2.05 Å."}, "B": {"r2SCAN_energy_eV": 0.54, "is": "Au between the sites. Nearest to the guest are 2 O at 2.03 to 2.12 Å."}, "C": {"r2SCAN_energy_eV": 0.64, "is": "Au between the sites. Nearest to the guest are 2 O at 1.99 Å."}}, "hops": [{"hop": 1, "between": ["A", "B"], "largest_moves": "Au by 1.5 Å", "r2SCAN_energies_along_it_eV": [0.0, 0.14, 0.65, 0.58, 0.54], "is_the_highest": true}, {"hop": 2, "between": ["A", "B"], "largest_moves": "Au by 1.0 Å", "r2SCAN_energies_along_it_eV": [0.0, 0.05, 0.3, 0.55, 0.54]}], "a_sequence_of_hops_that_repeats": [1, 2], "at_the_highest_saddle": "Nearest to the guest are 3 O at 2.17 to 2.38 Å and 1 O at 2.60 Å."}, "r2SCAN_as_relaxed_by_sites_in_the_supercell_eV": {"72": 0.65, "243": 0.65, "72, for the larger cell's form and saddle": 0.64}, "structures": {"about": "The cells are the host's r²SCAN ones. The atoms are those within 4.5 Å of the guest, in Å from it, as r²SCAN relaxed them. The saddle needn't lie beside the lowest form.", "space_group": "P3_121 (152)", "conventional_cell_ang": [[4.986, 0.0, 0.0], [-2.493, 4.318, 0.0], [0.0, 0.0, 5.677]], "supercell_ang": [[-7.48, 12.955, 0.0], [-7.48, -12.955, 0.0], [0.0, 8.637, 17.032]], "lowest_form": ["Au 0.00 0.00 0.00", "O 1.80 0.90 0.38", "O -1.68 -1.10 -0.39", "O 1.65 -1.78 1.46", "O 0.71 -2.33 -1.46", "O -1.63 -0.11 2.38", "O 0.90 1.36 -2.38", "Ge 1.80 2.04 -1.04", "Ge -2.67 -0.54 1.04", "Ge 2.76 -0.53 0.96", "Ge -0.93 -2.66 -0.96", "O -0.97 2.47 1.44", "O -1.66 2.07 -1.44", "Ge -0.90 1.43 2.86", "Ge -0.79 1.49 -2.86", "O 0.76 1.15 3.33", "O -1.38 -0.09 -3.33", "O 1.10 3.48 -0.40", "O -3.56 0.79 0.40", "O 3.64 -0.92 -0.48", "O -1.03 -3.61 0.48", "Ge 0.05 3.82 0.97", "Ge -3.33 1.87 -0.98", "O 3.67 -0.10 2.36", "O -1.76 -3.23 -2.36", "O 3.44 2.23 -1.53", "O -3.65 -1.87 1.53", "Ge 1.70 -2.87 2.84", "Ge 1.63 -2.91 -2.84"], "highest_saddle": ["Au 0.00 0.00 0.00", "O 0.65 -1.77 1.08", "O -1.75 1.01 -0.86", "O 0.46 2.33 0.13", "O 1.48 -1.29 -1.71", "O -1.66 -0.34 2.16", "Ge -1.07 -1.91 1.67", "Ge 1.60 -2.40 -0.34", "Ge -1.23 2.62 -0.31", "O -1.91 -2.52 0.27", "Ge 2.37 0.15 -2.21", "O 1.27 1.42 -2.69", "O 1.20 1.46 2.80", "O 3.26 0.62 -0.77", "Ge 1.41 2.70 1.59", "Ge -2.69 0.31 -2.20", "O -1.59 -0.16 -3.46", "O -2.00 3.04 1.16", "O 3.26 -0.23 2.05", "O -1.15 -2.78 -2.63", "O -3.61 -1.01 -1.57", "O 0.89 -3.89 -0.85", "O 3.20 -2.56 0.27", "Ge 2.27 0.21 3.42", "Ge -3.54 -2.16 -0.25", "O -1.39 3.58 -1.73", "O 1.25 -1.11 3.96", "O 3.06 2.85 1.06", "O -1.21 -2.91 3.06", "Ge -2.67 0.18 3.51", "Ge 3.91 2.17 -0.31", "Ge -1.03 -1.72 -4.02"]}, "warnings_in_any_run_including_those_set_aside": {"cutoff_below_recommended": "The cutoff of 420 eV is below the recommended 500 eV.", "neb_end_point": "The last end point has a residual force of 0.667 eV/Å, so the barrier from this end point is underestimated.", "barrier_in_doubt": "The path is highest at an end point, so it has no barrier, to the accuracy of force_tolerance."}, "run_times": ["a first look at one charge, with several r²SCAN relaxations side by side, in our DFT code (73 atoms): 319 s on 16 vCPUs (AMD EPYC).", "a stretch of the search, which is many r²SCAN relaxations and elastic bands, in our DFT code, 2 runs (73 to 244 atoms): 2,121 to 3,733 s each on 16 vCPUs (AMD EPYC).", "r²SCAN single point, in our DFT code, 2 runs (73 atoms): 17 s each on 16 vCPUs (AMD EPYC).", "r²SCAN single point, at the higher cutoff and on the finer mesh, in our DFT code, 3 runs (244 atoms): 83 to 123 s each on 16 vCPUs (AMD EPYC).", "relaxations in r²SCAN and then in HSE06, in our DFT code (73 atoms): 67 s on 16 vCPUs (AMD EPYC).", "elastic bands in r²SCAN and then in HSE06, with their ends' relaxations, in our DFT code, 2 runs (73 atoms): 261 to 326 s each on 16 vCPUs (AMD EPYC).", "HSE06 single point, in our DFT code (73 atoms): 51 s on 16 vCPUs (AMD EPYC).", "r²SCAN single points that test a closed shell against spin-polarised states, in our DFT code, 3 runs (73 to 244 atoms): 41 to 177 s each on 16 vCPUs (AMD EPYC)."]}